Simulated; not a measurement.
{"formula": "HfAu2", "space_group": "I4/mmm", "property": "relaxed structure and ground state", "method": {"name": "optB86b-vdW", "program": "VASP 6.6.1", "in_general": "The crystal is relaxed with density functional theory in VASP, a plane-wave PAW code, using optB86b-vdW, a nonlocal van der Waals functional, with spin. DFT starts from a learned potential's guess (PET-MAD or PET-OMat) where that lies near the starting structure, and from the starting structure too where the guess goes far. A few collinear magnetic orders are tried wherever a moment survives, and the relaxation keeps the starting symmetry unless such an order lowers it. All this is at 0 K, for perfectly ordered crystals, without zero-point energy, spin–orbit coupling or a Hubbard U. VASP gives the energies, forces and stresses, and our own optimiser moves the atoms and the cell, with the stress corrected for the finite cutoff."}, "structure": {"cell": {"a": 3.544, "c": 8.72}, "sites": [["Hf", "2a", 0, 0, 0], ["Au", "4e", 0, 0, 0.3329]], "relaxed_in": "optB86b-vdW", "starting_structure": "a calculated one from the Materials Project", "before_relaxation": {"space_group": "I4/mmm", "cell": {"a": 3.546, "c": 8.713}, "sites": [["Hf", "2a", 0, 0, 0], ["Au", "4e", 0, 0, 0.3326]]}}, "values": {"volume_Å3_per_atom": 18.26, "density_g_per_cm3": 17.35, "formation_energy_eV_per_atom": -0.6, "band_gap_eV": 0.0, "magnetic_order": "none"}, "notes_on_the_results": {"notes": ["Relaxed HfAu₂: space group I4/mmm, 3 atoms in the primitive cell, 18.26 Å³ per atom, 17.35 g/cm³", "Neighbours: Hf has 10 Au at 2.90 Å and 4 Hf at 3.54 Å. Au has 5 Au (4 at 2.89 and 1 at 2.91 Å) and 5 Hf at 2.90 Å.", "Formation energy: −0.600 eV per atom, from hcp Hf (space group P6_3/mmc) and fcc Au (space group Fm-3m).", "Magnetism: no moments. No lower state came from starting with parallel spins.", "Band gap (optB86b-vdW): none, so it is a metal. The density of states at the Fermi level, averaged over about 0.1 eV, is 0.55 per eV per atom."]}, "run_times": {"this_calculation": ["VASP, optB86b-vdW single point, 3 runs (3 atoms, light settings): from 23 s (75 k-points, spin-polarised) to 36 s (512 k-points, spin-polarised) on 16 vCPUs, summing to 89 s.", "The learned potential PET-OMat, finite-difference Hessian to precondition DFT's relaxation, 2 runs (3 atoms): 7 to 9 s each on 4 vCPUs (Intel Xeon).", "VASP, optB86b-vdW relaxation, 2 runs (3 atoms, 3 steps): 80 s (400 k-points) and 2.2 min (1,944 k-points) on 16 vCPUs (AMD EPYC).", "VASP, optB86b-vdW single point with band energies (3 atoms, 864 k-points, bands at 184 k-points): 43 s on 16 vCPUs (AMD EPYC).", "Together these used 92 vCPU-minutes."]}}